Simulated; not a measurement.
{"formula": "CaPd2Al3", "space_group": "P6/mmm", "property": "plasma frequency and Fermi velocity", "method": {"name": "r²SCAN", "program": "The DFT code and BoltzTraP2 26.3.1", "known_error": "In our tests on 28 metals, its plasma frequencies missed the measured ones by 13% in the median and were mostly too high, most of all in the magnets Fe and FeSn, at 1.7 and 2.6 times the measured."}, "notes": ["BoltzTraP2 interpolated the bands from 976 irreducible k-points. The sums over the Fermi surface are at 300 K, without spin–orbit coupling. The plasma frequency is Drude's, unscreened. All electrons are taken to have one mean free path λ, which isn't calculated. Correlations that make electrons heavier are left out.", "The remaining notes are on the crystal's structure and ground state.", "A crystal with this formula and space group has been made, but this one began from another, predicted structure, and needn't have the same arrangement of atoms."], "values": {"plasma_frequency_eV": 5.55, "rms_fermi_velocity_1e5_m_per_s": 6.47, "resistivity_times_mean_free_path_1e-16_ohm_m2": 11.6, "lowest_plasma_frequency_eV": 5.44, "highest_plasma_frequency_eV": 5.75, "resistivity_times_mean_free_path_along_best_axis_1e-16_ohm_m2": 11.5, "resistivity_times_mean_free_path_along_worst_axis_1e-16_ohm_m2": 11.7}, "structure": {"cell": {"a": 5.457, "c": 4.165}, "sites": [["Ca", "1a", 0, 0, 0], ["Pd", "2c", "1/3", "2/3", 0], ["Al", "3g", 0.5, 0, 0.5]], "relaxed_in": "r²SCAN", "starting_structure": "a calculated one from the Alexandria database"}, "ground_state": {"method": "r²SCAN", "program": "dft", "energy_above_hull_meV_per_atom": 49, "magnetic_order": "none"}, "notes_on_the_results": {"notes": ["The plasma frequency is 5.44 eV in the ab plane and 5.75 along c, with a root mean square of 5.55. On their own k-mesh, these sums have 0.50 states per eV and atom at the Fermi level.", "The resistivity times λ is 11.7 × 10⁻¹⁶ Ω m² in the ab plane and 11.5 along c, with a harmonic mean of 11.6.", "The remaining notes are on the crystal's structure and ground state.", "The crystal lies 49 meV per atom above another structure of this formula, a measured one (COD 1552428) in space group P6/mmm too but with its atoms arranged differently."]}, "run_times": {"this_property": ["r²SCAN single point with band energies, 5 runs (6 atoms, 490 k-points): from 11 s (bands at 72 k-points) to 17 s (bands at 320 k-points) on 4 vCPUs (Intel Xeon), summing to 69 s.", "r²SCAN single point with band energies, 2 runs (6 atoms, 490 k-points): 5 s (bands at 976 k-points) and 7 s (bands at 396 k-points) on 16 vCPUs.", "BoltzTraP2, band interpolation and Boltzmann transport, 4 runs (6 atoms, 5 bands): from 17 s (72 irreducible k-points) to 24 s (976 irreducible k-points) on 4 vCPUs (AMD EPYC), summing to 75 s.", "Together these used 13 vCPU-minutes."]}}